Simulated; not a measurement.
{"formula": "HfNiZnAl", "space_group": "F-43m", "property": "optical response and colour of a metal", "method": {"name": "r²SCAN", "program": "dft", "known_error": "In our tests on 21 metals, its reflectance near 633 nm missed the measured one by 4 percentage points in the median, but by 19 to 28 in copper, TiN and AuAl₂, and in an earlier test by 38 in VN."}, "notes": ["The spectrum is that of independent particles, without local fields or spin–orbit coupling. The free electrons' damping isn't calculated, but taken as 0.1 eV. The transitions between bands are smeared by 0.1 eV, and their lifetimes, which would smooth peaks and dips, are left out.", "A reflectance is a flat surface's at normal incidence, and the colour is that of its mirror reflection in daylight. They and ε are means over polarisations. The film is free-standing and has that mean ε, and the sunlight is AM1.5G. The sphere is far smaller than the wavelength, and a value for a range is a mean over photon energy. The dip is the lowest clear local minimum from 390 to 750 nm, and its place is only rough.", "The lowest plasmon is taken as the first energy at which ε₁ rises through zero with an ε₂ under 2, or under 5 if that zero is sharp. The strongest peak of energy loss can lie far higher. Over 8 eV ε₁ often grazes zero, so the plasmon can be many eV wide, and another zero could have counted. Its energy hasn't been tested against measurement."], "structure": {"cell": {"a": 6.175}, "sites": [["Hf", "4a", 0, 0, 0], ["Ni", "4c", 0.25, 0.25, 0.25], ["Zn", "4d", 0.75, 0.75, 0.75], ["Al", "4b", 0.5, 0.5, 0.5]], "relaxed_in": "r²SCAN", "starting_structure": "a calculated one from the Alexandria database"}, "values": {"unscreened_plasma_energy_of_free_electrons_eV": 5.28, "lowest_plasmon_eV": 16.23, "interband_onset_eV": 0.79, "reflectance_percent": {"450 nm": 42, "550 nm": 41, "633 nm": 49, "650 nm": 50}, "permittivity_at_633_nm": {"ε1": 1.0, "ε2": 16}, "dip_in_reflectance": {"wavelength_nm": 500, "reflectance_percent": 39}, "interband_ε2": {"0.5 eV": 0.02, "0.75 eV": 0.6, "1 eV": 14, "1.25 eV": 26, "1.5 eV": 29, "2 eV": 15, "3 eV": 15, "5 eV": 11}, "colour_CIELAB": {"L*": 71, "a*": 6, "b*": 1, "C*": 6}, "sunlight_absorbed_by_an_opaque_piece_percent": 47, "daylight_through_a_10_nm_film_percent": 33, "absorption_of_a_small_sphere_in_water_um2_per_um3": {"400 to 700 nm": 13, "700 to 1350 nm": 5.3}, "mean_interband_ε2_from_800_to_2500_nm": 14}, "ground_state": {"method": "r²SCAN", "program": "dft", "energy_above_hull_meV_per_atom": 96, "magnetic_order": "none"}, "notes_on_the_results": {"notes": ["The mean ε₁ first rises through zero at 0.87 eV, but with an ε₂ of 7.8 that is too damped to count as a plasmon. The lowest zero that is sharp, or has little loss, is the plasmon at 16.23 eV.", "Up to 8 eV, the mean ε₂ of the transitions between bands has local peaks of 30 at 1.4 eV and 22 at 3.8 eV. It first reaches 1 at 0.79 eV. A clear window, in which it stays under 1 just above the plasmon, is looked for only where the plasmon lies under 5 eV.", "Between 0.5 and 5 eV, a small sphere of it in water absorbs with its most prominent peak at 0.84 eV, where its cross-section for each volume is 13 μm² per μm³ and ε is −3.9 + 6.8i. By 5 eV that cross-section has risen further, to 49. The sphere's plasmon needs ε₁ near −3.5 and a small ε₂."]}, "run_times": {"this_property": ["r²SCAN single point with independent-particle optics (4 atoms, 1,024 k-points, 59 bands, k·p interpolation between the k-points): 32 s on 4 vCPUs (Intel Xeon)."]}}